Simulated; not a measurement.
{"formula": "HfNiPtGa", "space_group": "F-43m", "property": "Bader charges", "method": {"name": "r²SCAN, with Bader's analysis of the density", "program": "our DFT code", "known_error": "In our tests on over 100 crystals, our DFT code's and VASP's mean charges of an element differed by 0.01 e in the median, and by about 0.3 e at most, in perchlorates, where our DFT code's match a calculation with all the electrons."}, "notes": ["A Bader charge is not an oxidation state: in a salt it's usually smaller, and in an alloy it also counts how the atoms share the space.", "Our own script averages the atoms' charges, and gives any maximum of the density on a bond between two like atoms of a non-metal or metalloid to those atoms.", "Electrons between the atoms, as in an electride, count as an atom's unless the density has a maximum there.", "The values leave out spin–orbit coupling."], "values": {"mean_charges_e": {"Hf": 1.76, "Ni": -0.47, "Pt": -1.59, "Ga": 0.3}, "mean_basin_volumes_Å3": {"Hf": 12.3, "Ni": 13.9, "Pt": 21.4, "Ga": 13.3}}, "structure": {"cell": {"a": 6.247}, "sites": [["Hf", "4a", 0, 0, 0], ["Ni", "4c", 0.25, 0.25, 0.25], ["Pt", "4d", 0.75, 0.75, 0.75], ["Ga", "4b", 0.5, 0.5, 0.5]], "relaxed_in": "r²SCAN", "starting_structure": "a calculated one from the Open Quantum Materials Database"}, "ground_state": {"method": "r²SCAN", "program": "our DFT code", "energy_above_hull_meV_per_atom": 114, "magnetic_order": "none"}, "run_times": {"this_property": ["Our DFT code, r²SCAN single point with Bader charges (4 atoms, 15×15×15 k-mesh): 12 s on 4 vCPUs (AMD EPYC)."]}}